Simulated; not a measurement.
{"formula": "ScAuGe", "space_group": "Pnma", "property": "orbital make-up of the electronic states", "method": {"name": "r²SCAN, with Löwdin's projections of the states", "program": "our DFT code", "known_error": "In our tests on 61 crystals, our DFT code and VASP agreed within 0.05 eV on a centre and 1 point on a share nine times in ten, but another choice of orbitals often changes a share by 10 to 60% of itself, and typically moves a centre by 0.1 eV, or by 0.3 for an early metal's d and 0.7 for a metal's p."}, "notes": ["Our DFT code projects the states on free atoms' orbitals, made orthogonal by Löwdin's method, and our own script averages over energy, so counts and shares are approximate.", "A shell's centre is the mean energy of the middle 80% of its filled states, over all its element's atoms, and its marks are the means around their 10% and 90% points. Its count includes its share of the bonds, so a formally empty shell has one too.", "Energies are from the Fermi level, and states are counted down to −12 eV, or −17 for Sc 3d, Ge 4s and Ge 4p. A shell may have gaps between its marks, so its centre is a mean and needn't be a level. Weight in a distant band can pull a mark far out, and the centre too.", "Densities of states are of both spins, and are converged to about 5%, except beside narrow peaks and in dips. Those at the Fermi level are averaged over about 0.1 eV, so beside a steep edge they take in its tail.", "The rest of the states lies in shells that aren't named, such as most elements' outer s, or in no orbital, as between the atoms. Most metals' empty p shells aren't projected on, so their neighbours' counts and shares take in part of that weight.", "The d shell of Sc is wide enough to take in part of the neighbours' states, so its weight in the filled states and at the Fermi level can be too high.", "These states are calculated without spin–orbit coupling, which would split Au 5d."], "caution": "The crystal's structure or ground state is in some doubt; see the notes after the results.", "structure": {"cell": {"a": 6.81, "b": 4.095, "c": 7.821}, "sites": [["Sc", "4c", 0.0295, 0.25, 0.1844], ["Au", "4c", 0.1482, 0.25, 0.5613], ["Ge", "4c", 0.2399, 0.25, 0.8783]], "relaxed_in": "r²SCAN", "starting_structure": "a calculated one from the Open Quantum Materials Database"}, "values": {"filled_shells": {"Sc 3d": {"electrons_per_atom": 1.9, "centre_eV": -2.43, "lower_mark_eV": -7.2, "upper_mark_eV": -0.6}, "Au 5d": {"electrons_per_atom": 9.6, "centre_eV": -5.66, "lower_mark_eV": -6.8, "upper_mark_eV": -3.9}, "Ge 4s": {"electrons_per_atom": 1.5, "centre_eV": -9.46, "lower_mark_eV": -11.0, "upper_mark_eV": -3.9}, "Ge 4p": {"electrons_per_atom": 3.4, "centre_eV": -3.53, "lower_mark_eV": -6.9, "upper_mark_eV": -1.0}}, "states_at_the_fermi_level_per_eV_per_atom": 0.12, "mean_states_per_eV_per_atom_in_ranges_from_the_fermi_level": {"−1.5 to 0 eV": 0.42, "−0.3 to 0 eV": 0.076, "0 to 0.3 eV": 0.23, "0 to 1.5 eV": 0.6}, "shares_at_the_fermi_level_percent": {"Sc 3d": 69, "Ge 4p": 10, "Au 5d": 8, "Ge 4s": 1, "the rest": 12}, "states_at_the_fermi_level_per_eV_per_atom_of_its_element": {"Sc 3d": 0.25, "Au 5d": 0.029, "Ge 4s": 0.003, "Ge 4p": 0.036}}, "ground_state": {"method": "r²SCAN", "program": "our DFT code", "energy_above_hull_meV_per_atom": 27, "magnetic_order": "none"}, "notes_on_the_results": {"notes": ["Within 1.5 eV of the Fermi level the density of states, per eV and atom and averaged over about 0.1 eV, is highest (1.15) at the upper end of that range. Within 1.5 eV of the Fermi level it is lowest (0.072) at −0.15 eV.", "The remaining notes are on the crystal's structure and ground state.", "The crystal lies 27 meV per atom above another structure of this formula, a measured one (COD 1510169) in space group P6_3mc.", "The ground state's bands, in r²SCAN, touch or overlap only slightly, and that functional can close a real gap."]}, "run_times": {"this_property": ["Our DFT code, r²SCAN single point with density of states (12 atoms, 225 k-points, 1,440-point k-mesh for the density of states): 29 s on 16 vCPUs (AMD EPYC)."]}}